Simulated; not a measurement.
{"formula": "BaPt4As6", "space_group": "C2/c", "property": "surface energy and band edges", "of": {"face": "(1 1 0)", "termination": "half a plane of Pt, with Pt at 0.48 Å beneath it as cut"}, "method": {"name": "r²SCAN on a slab", "program": "dft", "known_error": "In our r²SCAN tests on ten faces, ionisation energies were 0.8 eV too low on average and up to 1.7 (MgO and ZnO), and seven faces' affinities 0.4 eV off on average and up to 1.2; the surface energy is untested."}, "notes": ["The band edges given are the crystal's own.", "Broken As–As bonds may be left dangling, and a face that rebonds can have a far lower energy and other band edges.", "The surface stress is rough: in our test on one face of a metal, it went from 0.8 to 1.9 N/m with the mesh and the thickness.", "The cut leaves half of one plane on each side, and a face that ends in a whole plane can have very different values.", "The slab is bare and stoichiometric. A learned potential (PET-OMat) chose its cut and starting positions, from which r²SCAN relaxed it, with its middle held. A reconstruction may have been missed.", "The values leave out spin–orbit coupling."], "caution": "Some of these results are doubtful; see the notes after them.", "structure": {"cell": {"a": 8.756, "b": 8.383, "c": 12.067, "beta": 90.7}, "sites": [["Ba", "4e", 0, 0.1029, 0.25], ["Pt", "4a", 0, 0, 0], ["Pt", "4b", 0, 0.5, 0], ["Pt", "8f", 0.2144, 0.2071, 0.7503], ["As", "8f", 0.1143, 0.4787, 0.6916], ["As", "8f", 0.1319, 0.2461, 0.9458], ["As", "8f", 0.2496, 0.3722, 0.4447]], "relaxed_in": "r²SCAN", "starting_structure": "a calculated one from the Materials Project", "slab": {"atoms": 132, "thickness_A": 18.2, "surface_cell": {"a": 12.07, "b": 12.12, "gamma": 89.5}}}, "values": {"surface_energy_J_per_m2": 1.37, "ionisation_energy_eV": 4.87, "electron_affinity_eV": 4.49, "work_function_eV": 4.92, "gap_at_face_eV": 0.0, "tensile_surface_stress_averaged_over_directions_N_per_m": 1.0, "outer_atoms_move_out_from_slab_middle_A": {"Pt": -0.39}}, "ground_state": {"method": "r²SCAN", "program": "dft", "energy_above_hull_meV_per_atom": 0, "magnetic_order": "none"}, "notes_on_the_results": {"notes": ["Relaxing forms new As–As bonds of 2.43 Å in place of severed ones.", "It moves As atoms by up to 1.5 Å, so the values are of a face that has rearranged, and may no longer end as it was cut.", "The face has states of its own at the Fermi level. Moments or a larger reconstruction could open a gap and lower the energy.", "HSE06 wasn't run on this slab, and so gives no band edges, but it gives the crystal a gap of 0.57 eV.", "The cut breaks 10.9 Pt–As (2.51 to 2.54 Å) and 5.5 As–As (2.43 to 2.46 Å) bonds per nm², besides 2.7 Ba–Pt (2.97 Å) contacts, for the two new faces together.", "Another cut of this face, which the learned potential puts about as low or lower, wasn't calculated to the end or failed a check.", "The remaining notes are on the crystal's structure and ground state.", "In r²SCAN, a gap as narrow as this crystal's is often half the real one, or less."]}, "run_times": {"this_property": ["The learned potential PET-OMat, first guess at the structure, which DFT may not use (22 atoms): 7 s on 4 vCPUs (AMD EPYC).", "The learned potential PET-OMat, screening and relaxations of candidate slabs, 3 runs (at most 128 atoms): from 65 s (1 face) to 5.7 min (13 faces) on 16 vCPUs (Intel Xeon), summing to 8.8 min.", "r²SCAN single point, 22 runs: from 7 s (22 atoms, 75 k-points) to 13 min (88 atoms, 25 k-points, cell with vacuum) on 16 vCPUs, summing to 76 min.", "r²SCAN single point, 2 runs (132 atoms, 25 k-points, cell with vacuum): 5.5 to 8.1 min each on 32 vCPUs.", "r²SCAN single point (44 atoms, 4 k-points, cell with vacuum): 72 s on 4 vCPUs (Intel Xeon).", "r²SCAN relaxation in a fixed cell, 8 runs (cell with vacuum): from 57 s (44 atoms, 9 k-points, 7 steps) to 20 min (132 atoms, 9 k-points, 6 steps) on 16 vCPUs, summing to 51 min.", "r²SCAN single point with band energies (132 atoms, 25 k-points, bands at 14 k-points, cell with vacuum): 22 min on 32 vCPUs (Intel Xeon).", "r²SCAN single point with band energies (88 atoms, 16 k-points, bands at 16 k-points, cell with vacuum): 6.4 min on 16 vCPUs (Intel Xeon).", "r²SCAN single point with band energies, 2 runs (22 atoms, 48 k-points, bands at 1 k-point): 14 to 15 s each on 4 vCPUs (AMD EPYC).", "HSE06 single point with band energies (22 atoms, 48 k-points, bands at 5 k-points): 3.3 min on 32 vCPUs (AMD EPYC).", "HSE06 single point (44 atoms, 4 k-points, cell with vacuum): 3.9 min on 16 vCPUs (Intel Xeon).", "Together these used 60 vCPU-hours.", "These runs were for 6 cuts of its faces together."]}}